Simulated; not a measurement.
{"material": "amorphous Si₇₉B₂₁ oxynitride with 24% N", "nominal_atomic_percent": {"B": 7.8, "N": 15.08, "O": 47.77, "Si": 29.35}, "how_its_cells_were_made": "The learned potential PET-MAD-S 1.6 cooled 6 melts of about 100 atoms (starting temperature 4000 to 4500 K) at 110 to 120 K/ps, with its pressure corrected to DFT's, to 45% of their starting temperature, and then to 300 K in a few ps. VASP, in r²SCAN+rVV10 without spin, then relaxed each glass's atoms and volume at 0 K. Springs kept the hot anions from pairing. So fast a quench leaves more disorder than a real glass has, and the composition may really crystallise or unmix.", "caution": "Some of these results are doubtful; see the notes after them.", "cells": 6, "density": {"method": "The volume that VASP's r²SCAN+rVV10 gave after the learned potential's quench.", "known_error": "It was 4% from the measured density (root mean square) in 45 oxide glasses and dense films.", "caution": "Some of these results are doubtful; see the notes after them.", "g_per_cm3": 2.25, "notes_on_the_results": {"caution": ["In cell 6, 10% of the volume lies over 2.2 Å from any atom, where another cell of this glass has 4%. Such holes can put the density, the conductivity and the dielectric constants far under a dense film's."]}}, "thermal_conductivity": {"method": "Calculated by the harmonic theory of Allen and Feldman, in r²SCAN+rVV10 without spin, by our plane-wave PAW DFT code. That relaxed each cell's atoms again at its volume, to 0.003 eV/Å, and found its force constants by perturbation theory, at 500 eV and Γ. They were interpolated to 4×4×4 wavevectors, with the long-ranged forces of the Born charges. A mode's diffusivity sums its couplings to the others by the heat flux, and we gave that sum's delta function a Gaussian's standard deviation of 1.6 to 1.7 meV, which is four spacings of the lower half of the modes. The modes have Bose–Einstein statistics, and the structure is frozen at every temperature. Anharmonicity, the long free paths of sound waves, any electrons' heat and a film's interfaces are left out.", "known_error": "It usually reads low, and it failed its check on films. For about 55 bulk oxide glasses at room temperature, it gave a median 0.8 of the measured value, and 0.65 to 1.1 for eight in ten. About a quarter of those were measured as diffusivities, which we multiplied by our own heat capacities. For 19 oxide and nitride films the median was 0.8 too, but that range was 0.5 to 1.6, and it predicted the changes between one laboratory's films no better than assuming none. In–Zn and In–Ga–Zn oxides read 0.45 to 0.75, and no oxide of Hf or Zr could be checked. Other temperatures are nearly unchecked, and the cold values can be much lower still, as Si₃N₄'s was at 100 K.", "numerical_tests": "In tests on three to fourteen oxide cells each, other k-points, a higher cutoff or HSE06 moved the value at 300 K by under 2%. Twice the atoms moved Al₂O₃'s by 2%, and SiO₂'s by −1 ± 8%. VASP's force constants, with our own sum, agreed within 3% in two cells.", "at_300_k_w_per_m_k": 0.855, "its_standard_error_over_the_cells": 0.03, "by_cell_at_300_k_w_per_m_k": {"1": 0.915, "2": 0.909, "3": 0.82, "4": 0.818, "5": 0.924, "6": 0.745}, "thermal_diffusivity_at_300_k_mm2_per_s": 0.508, "by_temperature_w_per_m_k": {"100 K": 0.392, "150 K": 0.565, "200 K": 0.69, "250 K": 0.784, "300 K": 0.855, "400 K": 0.954, "500 K": 1.02, "600 K": 1.06}}, "minimum_thermal_conductivity": {"method": "Cahill and Pohl's formula, for comparison, with the speeds of sound from Voigt's averages of VASP's r²SCAN+rVV10 elastic constants. For those a learned potential proposed how the ions follow a strain.", "known_error": "For about 75 oxides and nitrides, the value at 300 K was a median 1.0 times the measured one, and 0.7 to 1.6 for eight in ten. Such cells' Young's moduli average about a fifth under the measured ones, so the speeds are probably a tenth low.", "longitudinal_and_transverse_speeds_km_per_s": [6.51, 3.76], "at_300_k_w_per_m_k": 1.1, "at_high_temperature_w_per_m_k": 1.4}, "thermodynamics": {"method": "Our harmonic sums over the same r²SCAN+rVV10 modes of our DFT code, at constant volume.", "known_error": "They weren't checked against measurements. They leave out anharmonicity, expansion, the glass transition and the configurational entropy.", "heat_capacity_j_per_g_k": {"100 K": 0.247, "150 K": 0.4, "200 K": 0.533, "250 K": 0.648, "300 K": 0.747, "400 K": 0.901, "500 K": 1.01, "600 K": 1.08}, "vibrational_entropy_at_300_k_j_per_k_and_mole_of_atoms": 12.7, "zero_point_energy_mev_per_atom": 111.0}, "vibrations": {"method": "Our sums over the same harmonic r²SCAN+rVV10 modes and Allen–Feldman diffusivities of our DFT code, with the cells pooled. A participation ratio is 1 where all atoms share a mode's energy equally.", "known_error": "They weren't checked against measurements. In four cells of various glasses, VASP's wavenumbers agreed within about 5 cm⁻¹ (root mean square). So small a cell describes the lowest band poorly, and overstates a localised mode's participation ratio.", "columns": ["per cent of the modes", "their mean diffusivity in mm²/s", "per cent of the conductivity at 300 K", "their mean participation ratio at Γ", "per cent of the infrared intensity at Γ, by the Born charges of every cell"], "by_wavenumber_per_cm": {"0 to 100": [4.7, 0.941, 15.3, 0.39, 0.0], "100 to 200": [10.4, 0.724, 25.3, 0.46, 0.2], "200 to 300": [11.1, 0.583, 20.0, 0.46, 0.7], "300 to 400": [12.2, 0.502, 17.0, 0.47, 3.2], "400 to 500": [10.9, 0.358, 9.5, 0.43, 7.0], "500 to 600": [6.4, 0.31, 4.0, 0.37, 2.8], "600 to 700": [6.4, 0.318, 3.4, 0.29, 3.3], "700 to 800": [6.9, 0.278, 2.5, 0.29, 5.1], "800 to 900": [6.7, 0.167, 1.2, 0.22, 11.4], "900 to 1000": [5.6, 0.121, 0.5, 0.14, 14.0], "1000 to 1100": [6.5, 0.19, 0.7, 0.17, 21.8], "1100 to 1200": [5.8, 0.22, 0.6, 0.16, 11.7], "1200 to 1300": [2.6, 0.142, 0.1, 0.08, 5.5], "1300 to 1400": [1.7, 0.15, 0.1, 0.06, 5.1], "1400 to 1500": [1.3, 0.137, 0.0, 0.05, 4.5], "1500 to 1600": [0.3, 0.065, 0.0, 0.03, 1.0], "1600 to 1700": [0.1, 0.01, 0.0, 0.03, 0.1], "1800 to 1900": [0.1, 0.072, 0.0, 0.02, 0.4], "1900 to 2000": [0.2, 0.047, 0.0, 0.02, 1.6], "2000 to 2100": [0.1, 0.016, 0.0, 0.02, 0.6]}}, "dielectric_response": {"method": "Perturbation theory in r²SCAN+rVV10 by our DFT code, on a shifted 2×2×2 mesh, with the ions' part from the harmonic modes at Γ. One soft mode can dominate that part in a cell, so these are medians over every cell.", "known_error": "These weren't themselves checked against measurements. In 356 oxide cells both constants were a median 2% above those of a method in VASP, whose static constant erred by about 25% against measured oxides. That one was 1.6 to 1.8 times too high for five of nine films with much La or Zr, and only 0.4 to 0.6 of the four highest measured constants, those of Nb₂O₅, SrTa₂O₆, LaLuO₃ and a bismuth borate.", "electronic_dielectric_constant": 2.46, "static_dielectric_constant": 4.4, "mean_born_charges_e": {"B": 2.03, "N": -1.94, "O": -1.68, "Si": 3.19}}, "notes_on_the_results": {"caution": ["In these cells, as last relaxed in r²SCAN+rVV10 by our DFT code, boron has only two neighbours within 2 Å at 7 of 47 sites. The learned potential's fast quench often leaves such atoms, which a real glass needn't have. In r²SCAN+rVV10, cells with them typically have a harmonic mode at 1,800 to 2,100 cm⁻¹, which cells without them lack."]}, "run_times": ["r²SCAN+rVV10 relaxation, perturbation theory with a field and Allen–Feldman sums in our DFT code, 6 runs (97 to 105 atoms): 395 to 635 s each on 16 vCPUs (AMD EPYC)."]}